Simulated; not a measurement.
{"formula": "EuZnGe", "space_group": "P6_3/mmc", "property": "vacancy", "of": {"defect": "Eu vacancy", "charge": 0}, "method": {"name": "r²SCAN supercell, relaxed in a fixed cell", "program": "dft", "known_error": "In 25 pure metals the vacancy's energy was 0.3 eV from the measured one on average and up to 1.1 eV off; no alloy or metallic compound was checked, and of magnetic compounds only two oxides, whose O vacancies were 0.3 and 0.9 eV too high."}, "notes": ["It is in a ferromagnetic supercell of 48 atoms that repeats every 11.3 Å.", "Without a U, a semilocal functional misjudges the 4f shell of Eu. So a vacancy that changes the number of 4f electrons may be 1 eV or more off, and in an oxide one that adds to them is probably too cheap.", "In the compound the chemical potential of Eu is at most its element's, and wherever it is lower, the vacancy costs less by as much.", "The remaining notes are on the crystal's structure and ground state.", "r²SCAN puts Eu's filled 4f levels too high, which narrows the gap of a compound of divalent Eu or closes it, and its volume can be 5% too small.", "r²SCAN can choose the wrong magnetic order in a metal."], "values": {"formation_energy_with_its_atom_put_in_its_element_eV": 3.37, "the_same_with_no_atom_moved_eV": 3.55, "element_as": "distorted bcc Eu (space group Cmme, antiferromagnetic in r²SCAN)", "change_of_net_moment_muB": -8.8}, "structure": {"cell": {"a": 4.279, "c": 8.6}, "sites": [["Eu", "2a", 0, 0, 0], ["Zn", "2c", "1/3", "2/3", 0.25], ["Ge", "2d", "1/3", "2/3", 0.75]], "relaxed_in": "r²SCAN", "starting_structure": "a calculated one from the Materials Project"}, "ground_state": {"method": "r²SCAN", "program": "dft", "energy_above_hull_meV_per_atom": 0, "magnetic_order": "ferromagnetic"}, "notes_on_the_results": {"notes": ["Relaxing moves the nearest atoms: 6 Zn by 0.08 Å inwards; 6 Ge by 0.09 Å outwards on average.", "A learned potential (PET-OMat) gave DFT its first guess, and found no other low minimum by pushing the atoms around this vacancy."]}, "run_times": {"this_property": ["The learned potential PET-OMat, relaxations of a supercell with a vacancy (47 atoms, 1 defect position): 23 s on 16 vCPUs (AMD EPYC).", "r²SCAN relaxation in a fixed cell, 2 runs (16 k-points, spin-polarised, 4 steps): 66 s (47 atoms) and 89 s (48 atoms) on 16 vCPUs (Intel Xeon).", "r²SCAN single point, 2 runs (6 atoms, spin-polarised): 23 s (128 k-points) and 68 s (1,000 k-points) on 4 vCPUs (Intel Xeon).", "r²SCAN single point, 2 runs (47 atoms, spin-polarised): 51 s (16 k-points) and 5.2 min (5×5×5 k-mesh) on 16 vCPUs (Intel Xeon).", "Together these used 2.5 vCPU-hours.", "Its runs, timed or not, include those on the perfect crystal, but not any shared ones behind its element's energy."]}}